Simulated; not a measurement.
{"formula": "RbLi2F3", "space_group": "I4/mmm", "property": "effective masses", "method": {"name": "r²SCAN without spin–orbit coupling or phonons, as the bare bands' conductivity masses, averaged over each edge's carriers at 300 K", "program": "The DFT code and BoltzTraP2 26.3.1", "known_error": "In our tests against HSE06 with spin–orbit coupling, r²SCAN's mean masses were 8% off for the electrons of 12 semiconductors and 13% off for the holes of nine, which were mostly too light."}, "notes": ["A carrier's mass is the harmonic mean over directions.", "The distance to the next band is the least at one k-point, among the states within 0.1 eV of the edge.", "Values are capped at 50 mₑ. A heavier mass is only rough, and the interpolation's noise can make it far too light.", "Coordinates of k are in the reciprocal axes of the conventional cell.", "The remaining notes are on the crystal's structure and ground state.", "The gap of a halide in r²SCAN is typically 25 to 35% too narrow, by our tests."], "structure": {"cell": {"a": 3.858, "c": 9.776}, "sites": [["Rb", "2a", 0, 0, 0], ["Li", "4e", 0, 0, 0.3077], ["F", "2b", 0, 0, 0.5], ["F", "4d", 0, 0.5, 0.25]], "relaxed_in": "r²SCAN", "starting_structure": "a calculated one from the Alexandria database"}, "values": {"electron_mass_mₑ": 0.58, "electron_masses_by_direction_mₑ": {"in the ab plane": 0.6, "along c": 0.55}, "electron_density_of_states_mass_mₑ": 0.58, "effective_density_of_conduction_states_at_300_K_per_cm3": 1.1e+19, "conduction_bottom_at": "Γ", "distance_to_the_next_conduction_band_eV": 1.6, "hole_mass_mₑ": 2.5, "hole_masses_by_direction_mₑ": {"in the ab plane": 1.6, "along c": "over 50"}, "hole_density_of_states_mass_mₑ": 14, "effective_density_of_valence_states_at_300_K_per_cm3": 1.3e+21, "valence_top_at": "zone-boundary point k = (0.5, 0.5, 0)", "distance_to_the_next_valence_band_eV": 0.0}, "ground_state": {"method": "r²SCAN", "program": "dft", "energy_above_hull_meV_per_atom": 17, "magnetic_order": "none"}, "notes_on_the_results": {"notes": ["Holes, whose edge lies at the zone-boundary point k = (0.5, 0.5, 0): 1.64 mₑ in the ab plane and 170 along c, with a harmonic mean of 2.45. Their density-of-states mass, with all bands and valleys, is 13.7 mₑ. Two bands meet at the edge, to within 5 meV."]}, "run_times": {"this_property": ["r²SCAN single point with band energies, 5 runs (6 atoms, 147 k-points): from 8 s (bands at 248 k-points) to 15 s (bands at 320 k-points) on 4 vCPUs (Intel Xeon), summing to 57 s.", "BoltzTraP2, band interpolation and Boltzmann transport (6 atoms, 5 bands, 585 irreducible k-points): 10 s on 4 vCPUs (AMD EPYC).", "Together these used 4.5 vCPU-minutes."]}}